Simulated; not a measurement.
{"material": "amorphous Si₅₁B₂₅Zr₁₇Ca₇ oxynitride with 26% N", "family": "silicate glasses and oxynitrides", "design": {"base": "Si", "second": "Ca", "second_percent": 7, "third": "Zr", "third_percent": 17, "fourth": "B", "fourth_percent": 25, "nitrogen": 26}, "nominal_atomic_percent": {"B": 9.63, "Ca": 2.7, "N": 15.99, "O": 45.51, "Si": 19.64, "Zr": 6.55}, "method": "One cell of this glass, which learned potentials quenched from the melt and DFT then relaxed. One cell's values scatter about the glass's. Springs kept the hot anions from pairing. So fast a quench leaves more disorder than a real glass has, and the composition may really crystallise or unmix. VASP then calculated the cells in r²SCAN+rVV10 at one k-point, without spin. A cell counts as relaxed if no force is over 0.15 eV/Å. A learned potential proposes how the ions follow a strain or a field, and directions in which it slides are pinned. That can leave one cell's modulus a fifth too high. The moduli are Voigt's averages, an upper bound. Neighbours are counted within 1.32 times the cation's usual distance to its three nearest anions, and their means are over the cations. The mean bond length averages each kind of bond's median. The formation energy is from the elements' crystals and molecules, whose runs had their own cutoff and k-meshes, with no correction. The electrons' responses are plain r²SCAN's. The spectrum is of independent electrons on a finer mesh, with the empty bands raised by HSE06's shift. Tauc's line is fitted where α is 30,000 to 200,000 per cm, and no gap is given where it ends well below the cells' lowest transitions. The index is at 633 nm, from ε∞ in a finite field, with that spectrum's dispersion.", "check_against_measurements": {"summary": "Against measurements on dense films and bulk glasses of oxides and oxynitrides, this method's mean error, and its root-mean-square error in a change, were: density 1% low and 5% (45 cases); Young's modulus 18% low and 21% (29 cases); index 1% high and 3% (34 cases); dielectric constant κ 3% low and 37% (76 cases); Tauc gap 13% low and 23% (31 cases, and 1 with no value). Over amorphous materials of all sorts, they were 1% high and 2% for 50 bond lengths, and 1% high and 13% for 53 coordination numbers. No formation energy or thermal conductivity was compared.", "properties": {"density": {"bar": "met", "least_change_taken_as_resolved": "12%"}, "Young's modulus": {"bar": "missed, with an error in a change of 21% (23% among films), against a bar of 11% and 64% for predicting no change", "least_change_taken_as_resolved": "26%"}, "refractive index": {"bar": "missed, with an error in a change of 4.1% among films, against a bar of 3.5% and 19% for predicting no change", "least_change_taken_as_resolved": "7%"}, "dielectric constant κ": {"bar": "missed, with an error in a change of 37% (45% among films), against a bar of 15% and 90% for predicting no change", "least_change_taken_as_resolved": "57%"}, "Tauc gap": {"bar": "missed, with an error in a change of 23%, against a bar of 9% and 39% for predicting no change", "least_change_taken_as_resolved": "26%"}, "mean bond length": {"bar": "missed, with an error in a change of 2.7% among films, against a bar of 2% and 22% for predicting no change", "least_change_taken_as_resolved": "4%"}, "mean coordination number": {"bar": "missed, with an error in a change of 13% (15% among films), against a bar of 10% and 69% for predicting no change", "least_change_taken_as_resolved": "17%"}}}, "caution": "Some of these results are doubtful; see the notes after them.", "atoms_in_the_cell": {"B": 10, "Ca": 2, "N": 16, "O": 45, "Si": 19, "Zr": 7}, "density_g_per_cm3": 3.067, "youngs_modulus_gpa": 96.116, "mean_coordination": 4.132, "mean_bond_length_angstrom": 1.773, "formation_energy_ev_per_atom": -2.458, "static_dielectric_constant": 7.567, "refractive_index": 1.788, "tauc_gap_ev": 4.054, "bulk_modulus_gpa": 77.605, "shear_modulus_gpa": 37.151, "electronic_dielectric_constant": 3.114, "hse06_gap_between_levels_at_gamma_ev": 3.719, "failures": [], "structure_from_the_learned_potential": {"cubic_cell_side_angstrom": 10.732, "positions_angstrom": {"B": [[5.727, 8.629, 4.133], [9.58, 4.36, 1.143], [10.581, 2.991, 7.222], [4.797, 9.377, 2.049], [5.244, 6.389, 8.743], [2.333, 6.886, 3.727], [7.21, 6.825, 10.285], [0.583, 10.633, 0.828], [4.871, 6.706, 2.866], [5.117, 2.639, 0.494]], "Ca": [[2.872, 1.604, 2.398], [10.17, 7.511, 0.503]], "N": [[10.683, 5.229, 1.204], [3.571, 6.287, 3.238], [1.731, 5.846, 4.549], [4.315, 3.965, 4.316], [3.581, 10.112, 2.074], [5.154, 8.158, 2.928], [0.994, 9.319, 0.917], [4.6, 3.087, 1.697], [6.36, 7.692, 5.107], [7.767, 8.249, 7.715], [10.483, 2.531, 8.634], [5.866, 5.601, 2.789], [3.748, 6.421, 9.09], [6.952, 3.1, 3.236], [7.384, 7.142, 0.962], [1.818, 8.142, 3.273]], "O": [[8.671, 0.606, 1.903], [7.711, 3.371, 8.576], [0.715, 3.727, 6.569], [0.123, 0.492, 10.387], [1.98, 3.882, 2.765], [9.601, 3.021, 0.868], [6.38, 2.267, 0.133], [5.879, 9.687, 1.228], [5.767, 10.01, 4.335], [4.155, 2.442, 10.142], [2.654, 5.332, 0.666], [9.307, 2.588, 6.701], [8.345, 6.414, 9.586], [8.191, 4.71, 1.4], [8.105, 9.341, 10.669], [9.467, 4.39, 4.661], [9.64, 1.647, 4.013], [3.212, 0.123, 7.044], [5.339, 2.555, 7.693], [0.569, 0.77, 1.999], [5.728, 5.021, 8.676], [3.71, 5.181, 6.632], [8.314, 0.773, 8.534], [10.272, 9.77, 3.624], [1.692, 3.027, 0.453], [6.028, 7.15, 9.702], [2.501, 4.07, 8.766], [8.166, 9.896, 5.406], [10.49, 7.719, 5.056], [1.945, 8.693, 7.83], [5.446, 10.538, 9.32], [1.399, 7.077, 9.971], [9.271, 6.023, 7.01], [6.893, 1.439, 5.675], [8.022, 8.998, 2.662], [5.392, 7.004, 7.332], [1.454, 9.781, 5.438], [2.227, 1.526, 9.14], [10.24, 7.853, 8.601], [6.672, 4.346, 6.265], [3.274, 7.833, 0.846], [0.616, 0.144, 7.708], [6.024, 9.838, 6.87], [8.395, 6.477, 3.402], [1.433, 6.172, 7.557]], "Si": [[9.932, 0.526, 2.911], [8.808, 2.255, 8.261], [6.338, 3.825, 7.817], [2.89, 5.438, 7.973], [2.897, 4.781, 3.811], [2.402, 8.939, 1.772], [6.386, 8.174, 6.759], [1.076, 7.506, 8.446], [5.416, 3.826, 2.968], [2.617, 2.958, 9.889], [7.471, 5.967, 2.206], [8.86, 7.057, 8.141], [0.715, 8.857, 4.341], [1.425, 4.457, 1.298], [7.265, 8.842, 1.265], [1.823, 10.067, 6.975], [2.902, 6.683, 10.536], [0.606, 1.113, 9.006], [6.738, 10.613, 5.517]], "Zr": [[7.275, 9.911, 8.962], [8.227, 2.833, 4.818], [4.343, 1.048, 8.388], [5.271, 5.556, 5.47], [7.824, 2.374, 1.498], [8.564, 8.231, 4.367], [10.718, 5.441, 5.648]]}}, "structure_relaxed_by_dft": {"cubic_cell_side_angstrom": 10.766, "positions_angstrom": {"B": [[5.743, 8.65, 4.15], [9.605, 4.378, 1.144], [10.608, 3.011, 7.246], [4.823, 9.412, 2.059], [5.259, 6.401, 8.787], [2.334, 6.913, 3.744], [7.238, 6.845, 10.327], [0.583, 10.661, 0.819], [4.879, 6.736, 2.874], [5.14, 2.652, 0.493]], "Ca": [[2.893, 1.61, 2.377], [10.203, 7.53, 0.482]], "N": [[10.715, 5.237, 1.213], [3.59, 6.317, 3.28], [1.718, 5.854, 4.538], [4.326, 3.979, 4.322], [3.601, 10.136, 2.055], [5.184, 8.185, 2.938], [0.996, 9.349, 0.925], [4.627, 3.089, 1.703], [6.361, 7.71, 5.135], [7.791, 8.274, 7.737], [10.512, 2.526, 8.648], [5.878, 5.624, 2.794], [3.76, 6.434, 9.122], [6.969, 3.126, 3.26], [7.424, 7.172, 0.973], [1.817, 8.172, 3.286]], "O": [[8.7, 0.62, 1.91], [7.741, 3.389, 8.606], [0.705, 3.747, 6.586], [0.122, 0.48, 10.406], [1.998, 3.897, 2.763], [9.615, 3.039, 0.848], [6.407, 2.282, 0.129], [5.929, 9.733, 1.263], [5.798, 10.037, 4.356], [4.169, 2.458, 10.18], [2.657, 5.345, 0.661], [9.313, 2.625, 6.724], [8.377, 6.445, 9.619], [8.212, 4.731, 1.422], [8.133, 9.364, 10.684], [9.492, 4.41, 4.671], [9.676, 1.678, 4.005], [3.226, 0.121, 7.082], [5.37, 2.55, 7.735], [0.575, 0.778, 1.99], [5.741, 5.027, 8.711], [3.724, 5.206, 6.645], [8.335, 0.78, 8.557], [10.324, 9.838, 3.652], [1.697, 3.043, 0.448], [6.04, 7.144, 9.762], [2.518, 4.074, 8.782], [8.191, 9.923, 5.419], [10.515, 7.747, 5.056], [1.945, 8.719, 7.86], [5.461, 10.562, 9.356], [1.404, 7.094, 9.999], [9.294, 6.043, 7.03], [6.923, 1.44, 5.697], [8.121, 9.027, 2.642], [5.42, 7.021, 7.373], [1.455, 9.795, 5.474], [2.231, 1.533, 9.184], [10.274, 7.866, 8.624], [6.676, 4.36, 6.3], [3.266, 7.84, 0.866], [0.624, 0.153, 7.733], [6.052, 9.86, 6.897], [8.4, 6.506, 3.432], [1.443, 6.188, 7.583]], "Si": [[9.975, 0.543, 2.909], [8.834, 2.264, 8.288], [6.358, 3.831, 7.857], [2.903, 5.45, 7.992], [2.911, 4.798, 3.82], [2.405, 8.968, 1.779], [6.405, 8.191, 6.786], [1.08, 7.524, 8.472], [5.429, 3.841, 2.977], [2.629, 2.972, 9.919], [7.488, 5.992, 2.22], [8.884, 7.081, 8.165], [0.716, 8.891, 4.357], [1.431, 4.468, 1.299], [7.316, 8.878, 1.269], [1.832, 10.1, 7.008], [2.909, 6.699, 10.571], [0.609, 1.122, 9.035], [6.76, 10.646, 5.546]], "Zr": [[7.293, 9.949, 8.986], [8.254, 2.84, 4.834], [4.353, 1.048, 8.435], [5.295, 5.578, 5.489], [7.841, 2.394, 1.51], [8.597, 8.269, 4.372], [10.746, 5.457, 5.657]]}}, "notes_on_the_results": {"known_limit": "Over the 6 cells of amorphous Si₅₁B₂₅Zr₁₇Ca₇ oxynitride with 26% N, 8 of the 58 B atoms have only two neighbours. The learned potential's fast quench often leaves such atoms, so boron's coordination here, and the properties that depend on it, needn't be a real glass's."}, "run_times": ["melt and quench on the learned potential PET-MAD-S 1.6 (with VASP's single points, to correct its pressure), 6 runs (96 to 102 atoms): 5,821 to 9,539 s each on 4 vCPUs (AMD EPYC).", "r²SCAN+rVV10 relaxation in VASP, 6 runs (96 to 102 atoms): 322 to 1,613 s each on 16 vCPUs (AMD EPYC, Intel Xeon).", "r²SCAN response to a field in VASP, 4 runs (96 to 101 atoms): 1,048 to 1,627 s each on 16 vCPUs (AMD EPYC).", "r²SCAN response to a field in VASP (again, by damped steps, as the Born charges had missed their sum rule), 2 runs (99 to 101 atoms): 2,214 to 2,622 s each on 16 vCPUs (AMD EPYC).", "r²SCAN+rVV10 force constants in VASP, 4 runs (96 to 101 atoms): 455 to 921 s each on 16 vCPUs (AMD EPYC).", "r²SCAN+rVV10 elastic constants in VASP, 6 runs (96 to 102 atoms): 820 to 1,404 s each on 16 vCPUs (AMD EPYC, Intel Xeon).", "HSE06 levels in VASP, 4 runs (96 to 101 atoms): 164 to 204 s each on 16 vCPUs (AMD EPYC).", "r²SCAN optical spectrum in VASP, 4 runs (96 to 101 atoms): 572 to 901 s each on 16 vCPUs (AMD EPYC, Intel Xeon)."]}